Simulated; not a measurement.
{"reaction": "B(NEtMe)3 → B(NEtMe)2 + NEtMe", "what": "Loss of NEtMe from tris(ethylmethylamino)borane as a radical, in the gas", "ligands": {"NEtMe": "ethylmethylamido"}, "about": "Each species is calculated as one uncharged molecule in vacuum, in its lowest form found, whatever its form in a real solid, liquid or vapour. Molecules are chosen to fill series, and some have never been made.", "series": ["Loss of NEtMe from M(NEtMe)3 as a radical, in the gas", "Loss of X from BX3 as a radical, in the gas", "Loss of NEtMe from B(NEtMe)Z2 as a radical, in the gas"], "method": {"program": "The DFT code, in Gaussian basis sets, with all electrons and scalar relativity (X2C).", "structures": "Shapes, conformers and spins were searched with the learned potential OrbMol-v2. The lowest few of each spin were then relaxed in PBE0-D3(BJ), which also gave the harmonic vibrations. That used x2c-TZVPPall on C and H, and the energies' basis on other atoms.", "energies": "Single points on those structures, each with a search for lower electronic states, in x2c-TZVPPall (quadruple zeta from K on) with added diffuse functions, and with no counterpoise correction. Open shells are unrestricted, and so is a singlet where that lowers it. Each species has the spin that is lowest in ωB97M-V, which is the main method. ωB97M(2) is a double hybrid.", "CCSD(T)": "On restricted Hartree–Fock orbitals, in x2c-TZVPPall, plus MP2's change on going to x2c-QZVPPall with added diffuse functions. Hf to Hg instead have cc-pwCVTZ-PP and cc-pwCVQZ-PP, with core potentials. The valence is correlated, with any shells just under it, and the rest is frozen. It isn't extrapolated to a complete basis.", "thermal_terms": "An ideal gas at 1 bar, of rigid rotors with PBE0-D3(BJ)'s unscaled harmonic vibrations. The entropy of modes under about 100 cm⁻¹ is damped by Grimme's formula. Only one conformer counts, so entropies and free energies of floppy molecules are rough. All the methods share these terms, and the spin–orbit shift.", "charges_and_bond_orders": "Intrinsic charges and spin populations come from the DFT code's own form of intrinsic atomic orbitals, and bond orders are Wiberg–Mayer indices in similar orbitals.", "spin_orbit_coupling": "Only degenerate radicals' first-order lowering is counted, from their PBE0 orbitals, or for a free atom from the DFT code's built-in PBE atom."}, "check_against_measurements": "This reaction counts as unchecked, as the check had too few cases like it. On 36 measured main-group bond enthalpies (nearly all to H, halogens or alkyls, and none of them to Ga or In), ωB97M-V is off by a mean of 10 kJ/mol (3.1%), and passes the marks that were set beforehand.", "check_of_the_search": "Of 139 random reactions that were searched again, with 2.5 times the effort and other random starts, 0 of 263 species and 2 of 32 saddles came out over 4 kJ/mol lower. The largest fall in a barrier was 41 kJ/mol (13%). The reaction enthalpies moved by a mean of 0.1 kJ/mol (0.04%). That leaves out 1 whose repeat hadn't ended.", "products_less_reactants": {"enthalpy_at_298_K_kJ_per_mol": {"ωB97M-V": 460.7, "PBE0-D3(BJ)": 432.2, "r²SCAN-D4": 413.3, "ωB97M(2)": 459.1, "CCSD(T)": 454.7}, "agreement": "The 5 values agree on its sign. They span 47 kJ/mol, or 10% of ωB97M-V's.", "its_parts_kJ_per_mol": {"ωB97M-V electronic energy": 477.5, "spin–orbit shift": 0.0, "PBE0-D3(BJ) zero-point energy": -20.4, "heating to 298 K": 3.7}, "PBE0-D3(BJ)_entropy_at_298_K_J_per_mol_K": 224, "ωB97M-V_Gibbs_energy_at_1_bar_kJ_per_mol": {"298 K": 394, "500 K": 348, "700 K": 303}, "D3(BJ)_dispersion's_part_of_PBE0's_value_kJ_per_mol": 23.7}, "the_broken_bond_in_PBE0-D3(BJ)": {"ligand": "NEtMe", "distances_Å": {"B–N": 1.437}, "bond_order": 1.12, "relaxed_force_constant_N_per_m": 522, "ligand's_intrinsic_charge_e": -0.12, "ligand's_Bader_charge_e": -0.75, "electronic_energy_to_part_the_unrelaxed_fragments_kJ_per_mol": 479, "their_relaxation_afterwards_kJ_per_mol": {"the rest": -22, "the ligand": -9}}, "ceilings_on_the_rate": {"method": "A rough ceiling, as no path was searched: the equilibrium constant, times the rate at which the two products would rejoin if every collision of hard spheres 5 Å across did so, and at most kT/h. A barrier to rejoining, a change of spin or the need to line up makes the real rate lower, perhaps by powers of ten. It's the forward rate alone, in the high-pressure limit, so a small molecule at a reactor's pressure can be far slower, and a surface far faster. The rates aren't checked against measurements, and an error of 10 kJ/mol changes one 8-fold at 300 °C. The methods share their entropies, whose error can be tenfold too, and isn't in the spread.", "200 °C": {"log10_of_the_rate_per_s": {"ωB97M-V": -29.3, "PBE0-D3(BJ)": -26.2, "r²SCAN-D4": -24.1, "ωB97M(2)": -29.1, "CCSD(T)": -28.6}, "spread_across_methods_in_powers_of_ten": 5.2, "in_ωB97M-V": {"set_by": "the products' parting", "ΔH_kJ_per_mol": 460, "log10_of_the_prefactor_of_exp(−ΔH/RT)_per_s": 21.5}}, "300 °C": {"log10_of_the_rate_per_s": {"ωB97M-V": -20.5, "PBE0-D3(BJ)": -17.9, "r²SCAN-D4": -16.1, "ωB97M(2)": -20.3, "CCSD(T)": -19.9}, "spread_across_methods_in_powers_of_ten": 4.3, "in_ωB97M-V": {"set_by": "the products' parting", "ΔH_kJ_per_mol": 460, "log10_of_the_prefactor_of_exp(−ΔH/RT)_per_s": 21.4}}, "400 °C": {"log10_of_the_rate_per_s": {"ωB97M-V": -14.3, "PBE0-D3(BJ)": -12.1, "r²SCAN-D4": -10.6, "ωB97M(2)": -14.1, "CCSD(T)": -13.8}, "spread_across_methods_in_powers_of_ten": 3.7, "in_ωB97M-V": {"set_by": "the products' parting", "ΔH_kJ_per_mol": 459, "log10_of_the_prefactor_of_exp(−ΔH/RT)_per_s": 21.3}}}, "species": [{"species": "B(NEtMe)3", "name": "tris(ethylmethylamino)borane", "formula": "C9H24BN3", "spin": "singlet", "starts_relaxed": {"by the learned potential": 48, "by DFT, until clearly higher": 2}, "in_PBE0-D3(BJ)": {"bonds_to_the_centre": [{"ligand": "NEtMe", "count": 3, "distances_Å": {"B–N": 1.437}, "bond_order": 1.12, "relaxed_force_constant_N_per_m": 522, "ligand's_intrinsic_charge_e": -0.12}], "angles_degrees": {"N–B–N": [120]}, "centre's_charge_e": {"intrinsic": 0.35, "Bader": 2.24}, "dipole_moment_D": 0.03, "highest_filled_level_eV": -5.83, "orbital_gap_eV": 5.58, "zero_point_energy_kJ_per_mol": 891.3, "entropy_at_298_K_J_per_mol_K": 534, "strongest_harmonic_infrared_bands_[cm⁻¹,km/mol]": [[1318, 217], [1467, 324], [1534, 301], [2976, 210], [2991, 306]], "atoms_Å": "B 0.000 0.000 0.000; C -1.037 -3.088 1.459; C 0.193 -2.249 1.144; N 0.052 -1.436 -0.040; C -0.030 -2.179 -1.270; H -1.258 -3.803 0.664; H -1.912 -2.448 1.591; H -0.886 -3.656 2.379; H 1.065 -2.912 1.045; H 0.391 -1.589 1.989; H 0.814 -2.876 -1.352; H -0.949 -2.772 -1.365; H 0.014 -1.497 -2.118; C -3.258 1.019 -1.045; C -2.043 0.211 -1.478; N -0.795 0.717 -0.958; C -0.407 2.001 -1.480; H -3.213 2.048 -1.404; H -3.331 1.043 0.045; H -4.173 0.572 -1.440; H -2.008 0.177 -2.577; H -2.164 -0.815 -1.133; H -0.415 1.987 -2.578; H -1.063 2.822 -1.164; H 0.604 2.242 -1.155; C -0.001 1.857 3.048; C 0.323 1.962 1.565; N 0.767 0.719 0.979; C 2.045 0.257 1.454; H 0.873 1.577 3.638; H -0.778 1.108 3.217; H -0.361 2.816 3.429; H 1.085 2.742 1.418; H -0.571 2.289 1.034; H 2.038 -0.049 2.508; H 2.372 -0.597 0.863; H 2.800 1.048 1.352"}}, {"species": "B(NEtMe)2", "name": "bis(ethylmethylamido)boron", "formula": "C6H16BN2", "spin": "doublet", "⟨S²⟩_in_ωB97M-V": 0.752, "starts_relaxed": {"by the learned potential": 32, "by DFT, until clearly higher": 3}, "in_PBE0-D3(BJ)": {"bonds_to_the_centre": [{"ligand": "NEtMe", "count": 2, "distances_Å": {"B–N": 1.402}, "bond_order": 1.27, "relaxed_force_constant_N_per_m": 597, "ligand's_intrinsic_charge_e": -0.06}], "angles_degrees": {"N–B–N": [130]}, "centre's_charge_e": {"intrinsic": 0.13, "Bader": 1.55}, "centre's_intrinsic_spin_population": 0.91, "dipole_moment_D": 1.46, "highest_filled_level_eV": -4.63, "orbital_gap_eV": 4.05, "zero_point_energy_kJ_per_mol": 593.2, "entropy_at_298_K_J_per_mol_K": 444, "strongest_harmonic_infrared_bands_[cm⁻¹,km/mol]": [[1311, 75], [1573, 434], [2995, 144], [3009, 127], [3125, 129]], "atoms_Å": "B 0.000 0.000 0.000; C -1.152 1.026 -3.163; C -1.243 -0.095 -2.142; N -1.115 0.357 -0.771; C -2.256 1.094 -0.270; H -1.247 0.628 -4.176; H -1.944 1.765 -3.025; H -0.192 1.539 -3.084; H -2.200 -0.622 -2.259; H -0.449 -0.823 -2.320; H -2.225 1.143 0.817; H -2.309 2.118 -0.657; H -3.183 0.584 -0.555; C 0.860 -0.604 3.360; C 1.428 -0.177 2.017; N 0.487 0.554 1.193; C 0.196 1.894 1.653; H 0.551 0.254 3.960; H 1.608 -1.155 3.934; H -0.009 -1.250 3.219; H 1.743 -1.057 1.452; H 2.322 0.442 2.177; H 1.125 2.401 1.937; H -0.268 2.474 0.856; H -0.471 1.914 2.523"}}, {"species": "NEtMe", "name": "ethylmethylaminyl radical", "formula": "C3H8N", "smiles": "CC[N]C", "spin": "doublet", "⟨S²⟩_in_ωB97M-V": 0.754}], "run_times": ["search over shapes, conformers and spins, with the learned potential OrbMol-v2, 3 runs (12 to 37 atoms): 22 to 288 s each on 4 vCPUs (AMD EPYC, Intel Xeon).", "PBE0-D3(BJ) relaxations and vibrations, in the DFT code (37 atoms): 252 s on 16 vCPUs (AMD EPYC).", "single points in four functionals, with PBE0's charges and bond orders, in the DFT code (37 atoms): 185 s on 16 vCPUs (AMD EPYC).", "PBE0-D3(BJ) relaxations and vibrations, in the DFT code (25 atoms): 287 s on 8 vCPUs (AMD EPYC).", "single points in four functionals, with PBE0's charges and bond orders, in the DFT code (25 atoms): 108 s on 8 vCPUs (AMD EPYC).", "PBE0-D3(BJ) relaxations and vibrations, in the DFT code (12 atoms): 32 s on 4 vCPUs (AMD EPYC).", "single points in four functionals, with PBE0's charges and bond orders, in the DFT code (12 atoms): 47 s on 4 vCPUs (AMD EPYC).", "CCSD(T) in a triple-zeta basis, and MP2 in a quadruple-zeta one, in the DFT code, 2 runs (25 to 37 atoms): 47 to 53 s each on one H200.", "CCSD(T) in a triple-zeta basis, and MP2 in a quadruple-zeta one, in the DFT code (12 atoms): 94 s on 8 vCPUs (AMD EPYC).", "PBE0-D3(BJ) single points of the two unrelaxed fragments, in the DFT code (25 atoms): 8 s on 8 vCPUs (AMD EPYC)."]}